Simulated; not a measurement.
{"formula": "UOIBr2", "space_group": "C2/m", "property": "Bader charges", "method": {"name": "r²SCAN+rVV10, with Bader's analysis of the density", "program": "our DFT code", "known_error": "In our tests on over 100 crystals, our DFT code's and VASP's mean charges of an element differed by 0.01 e in the median, and by about 0.3 e at most, in perchlorates, where our DFT code's match a calculation with all the electrons."}, "notes": ["Sites are numbered by element in the order of the structure's list, and are given only where an element's atoms differ by 0.05 e or more.", "A Bader charge is not an oxidation state: in a salt it's usually smaller, and in an alloy it also counts how the atoms share the space.", "Our own script averages the atoms' charges, and gives any maximum of the density on a bond between two like atoms of a non-metal or metalloid to those atoms.", "The values leave out spin–orbit coupling.", "The remaining notes are on the crystal's structure and ground state.", "A partly filled 5f shell has several states in r²SCAN, and a calculation can end in one that is up to 0.1 eV per atom above the lowest, with another gap and another ranking of the magnetic orders.", "The ground state's moments on uranium are the spins alone, without the orbital moments that spin–orbit coupling brings. The real moments on uranium, and their order, may be quite different, or they may vanish.", "r²SCAN puts the filled 5f levels of uranium too high and the empty ones too low, so the real gap may be much wider than r²SCAN's, as it was by 1.5 to 2 eV in our tests of three dioxides.", "With spin–orbit coupling a gap in r²SCAN+rVV10 is usually too narrow, so it needn't be nearer the real one than the gap without.", "r²SCAN+rVV10 can choose the wrong magnetic order, or give one to a crystal that really has none."], "caution": "The crystal's structure or ground state is in some doubt; see the notes after the results.", "structure": {"cell": {"a": 17.784, "b": 3.967, "c": 10.146, "beta": 121.77}, "sites": [["U", "4i", 0.1992, 0, 0.3152], ["O", "4i", 0.27, 0, 0.5846], ["I", "4i", 0.3607, 0, 0.3147], ["Br", "4i", 0.043, 0, 0.2871], ["Br", "4i", 0.3709, 0, 0.9337]], "relaxed_in": "r²SCAN+rVV10", "starting_structure": "a calculated one, made by putting other elements into a structure from the Materials Project or the Crystallography Open Database and relaxing it with the learned potential PET-OMat"}, "values": {"mean_charges_e": {"U": 2.47, "O": -1.16, "I": -0.33, "Br": -0.49}, "charges_of_unlike_sites_e": {"Br1": -0.46, "Br2": -0.52}, "mean_basin_volumes_Å3": {"U": 17.4, "O": 12.3, "I": 46.8, "Br": 36.7}}, "ground_state": {"method": "r²SCAN+rVV10", "program": "our DFT code", "energy_above_hull_meV_per_atom": 26, "magnetic_order": "antiferromagnetic"}, "notes_on_the_results": {"notes": ["The remaining notes are on the crystal's structure and ground state.", "A distortion to a lower symmetry strains the crystal by up to 0.3% and shifts atoms by up to 0.06 Å, which is averaged out in the structure that is given."]}, "run_times": {"this_property": ["Our DFT code, r²SCAN+rVV10 single point with Bader charges (20 atoms, 80 k-points, spin-polarised): 4.2 min on 16 vCPUs (AMD EPYC)."]}}